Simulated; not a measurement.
{"formula": "Y4O4Te3", "space_group": "Amm2", "property": "electric field gradients and quadrupole couplings", "method": {"name": "r²SCAN", "program": "dft", "known_error": "In our tests on 74 crystals, 83 quadrupole couplings of various elements lay typically 10% from the measured ones, and within 25% four times in five, though small ones can be far off."}, "notes": ["The gradients are for atoms at rest. Vzz is the tensor's principal value of largest size. A coupling is the size of eQVzz/h, for the isotope's tabulated quadrupole moment Q (Stone, IAEA, INDC(NDS)-0833, 2021). A site's number counts its element's sites in the structure's order.", "Spin–orbit coupling is left out, which can move the gradients at and beside Te. In our tests it moved some heavy elements' by next to nothing, and Bi's in Bi₂Se₃ by over half."], "structure": {"cell": {"a": 8.764, "b": 3.943, "c": 12.937}, "sites": [["Y", "2a", 0, 0, 0], ["Y", "2b", 0.5, 0, 0.0174], ["Y", "4c", 0.2391, 0, 0.6583], ["O", "2a", 0, 0, 0.5751], ["O", "2b", 0.5, 0, 0.6037], ["O", "4c", 0.245, 0, 0.0743], ["Te", "2a", 0, 0, 0.2959], ["Te", "4c", 0.3409, 0, 0.3462]], "relaxed_in": "r²SCAN", "starting_structure": "a calculated one from the Alexandria database"}, "values": {"sites": {"Y1": {"Vzz_1e21_V_per_m2": -11.6, "asymmetry": 0.34}, "Y2": {"Vzz_1e21_V_per_m2": 9.34, "asymmetry": 0.23}, "Y3": {"Vzz_1e21_V_per_m2": 8.58, "asymmetry": 0.72}, "O1": {"Vzz_1e21_V_per_m2": 1.58, "asymmetry": 0.31, "Vzz_axis": "along a", "isotope": "17O", "quadrupole_coupling_size_MHz": 0.978, "highest_NQR_line_MHz": 0.288}, "O2": {"Vzz_1e21_V_per_m2": 1.08, "asymmetry": 0.07, "Vzz_axis": "along a", "isotope": "17O", "quadrupole_coupling_size_MHz": 0.668, "highest_NQR_line_MHz": 0.2}, "O3": {"Vzz_1e21_V_per_m2": 1.17, "asymmetry": 0.09, "Vzz_axis": "at 88° to its shortest bond (to Y)", "isotope": "17O", "quadrupole_coupling_size_MHz": 0.726, "highest_NQR_line_MHz": 0.218}, "Te1": {"Vzz_1e21_V_per_m2": 19.0, "asymmetry": 0.33}, "Te2": {"Vzz_1e21_V_per_m2": 58.0, "asymmetry": 0.15}}}, "ground_state": {"method": "r²SCAN", "program": "dft", "energy_above_hull_meV_per_atom": 105, "magnetic_order": "none"}, "notes_on_the_results": {"notes": ["By Löwdin's projections, O1's p orbital along the axis of Vzz holds 1.65 electrons, and the two across it 1.68 each on average; O2's p orbital along the axis of Vzz holds 1.66 electrons, and the two across it 1.68 each on average; O3's p orbital along the axis of Vzz holds 1.65 electrons, and the two across it 1.68 each on average. These counts move charge from anions to cations, so they compare only between sites with like neighbours, and to about 0.03 electron. In our tests an imbalance of under 0.2 electron followed the gradient poorly.", "The remaining notes are on the crystal's structure and ground state.", "At its size, the gap in r²SCAN is typically 20 to 40% too narrow, by our tests, and can be under half the real one."]}, "run_times": {"this_property": ["r²SCAN single point with electric field gradients (11 atoms, 240 k-points): 28 s on 4 vCPUs (AMD EPYC).", "r²SCAN single point (11 atoms, 240 k-points): 48 s on 4 vCPUs (AMD EPYC).", "Together these used 5.1 vCPU-minutes."]}}